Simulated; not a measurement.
{"formula": "Mg14NiCu", "space_group": "Amm2", "property": "electric field gradients and quadrupole couplings", "method": {"name": "r²SCAN", "program": "dft", "known_error": "In our tests on 74 crystals, 83 quadrupole couplings of various elements lay typically 10% from the measured ones, and within 25% four times in five, though small ones can be far off."}, "notes": ["The gradients are for atoms at rest. Vzz is the tensor's principal value of largest size. A coupling is the size of eQVzz/h, for the isotope's tabulated quadrupole moment Q (Stone, IAEA, INDC(NDS)-0833, 2021). A site's number counts its element's sites in the structure's order."], "caution": "Some of these results are doubtful; see the notes after them.", "values": {"sites": {"Mg1": {"Vzz_1e21_V_per_m2": -0.23, "asymmetry": 0.05, "isotope": "25Mg", "quadrupole_coupling_size_MHz": 1.11, "highest_NQR_line_MHz": 0.332}, "Mg2": {"Vzz_1e21_V_per_m2": -0.23, "asymmetry": 0.01, "isotope": "25Mg", "quadrupole_coupling_size_MHz": 1.09, "highest_NQR_line_MHz": 0.326}, "Mg3": {"Vzz_1e21_V_per_m2": -0.21, "asymmetry": 0.74, "isotope": "25Mg", "quadrupole_coupling_size_MHz": 1.02, "highest_NQR_line_MHz": 0.282}, "Mg4": {"Vzz_1e21_V_per_m2": -0.46, "asymmetry": 0.25, "isotope": "25Mg", "quadrupole_coupling_size_MHz": 2.21, "highest_NQR_line_MHz": 0.656}, "Mg5": {"Vzz_1e21_V_per_m2": -0.18, "asymmetry": 0.11, "isotope": "25Mg", "quadrupole_coupling_size_MHz": 0.844, "highest_NQR_line_MHz": 0.253}, "Mg6": {"Vzz_1e21_V_per_m2": -0.34, "asymmetry": 0.12, "isotope": "25Mg", "quadrupole_coupling_size_MHz": 1.66, "highest_NQR_line_MHz": 0.496}, "Mg7": {"Vzz_1e21_V_per_m2": 0.45, "asymmetry": 0.62, "isotope": "25Mg", "quadrupole_coupling_size_MHz": 2.15, "highest_NQR_line_MHz": 0.607}, "Ni": {"Vzz_1e21_V_per_m2": null}, "Cu": {"Vzz_1e21_V_per_m2": -1.19, "asymmetry": 0.73, "Vzz_axis": "along b", "isotope": "63Cu", "quadrupole_coupling_size_MHz": 6.31, "highest_NQR_line_MHz": 3.42}}}, "structure": {"cell": {"a": 9.746, "b": 6.367, "c": 10.564}, "sites": [["Mg", "2a", 0, 0, 0], ["Mg", "2a", 0, 0, 0.5], ["Mg", "4c", 0.2498, 0, 0.1752], ["Mg", "4c", 0.2525, 0, 0.6742], ["Mg", "4d", 0, 0.2492, 0.7556], ["Mg", "4e", 0.5, 0.248, 0.7221], ["Mg", "8f", 0.2898, 0.2462, 0.4329], ["Ni", "2b", 0.5, 0, 0.5153], ["Cu", "2b", 0.5, 0, 0.0102]], "relaxed_in": "r²SCAN", "starting_structure": "a calculated one from the Alexandria database"}, "ground_state": {"method": "r²SCAN", "program": "dft", "energy_above_hull_meV_per_atom": 76, "magnetic_order": "none"}, "notes_on_the_results": {"notes": ["In 10²¹ V/m², Vzz comes out as +0.44 (asymmetry 0.57) at Ni. That isn't given as a value, since it changes much with the k-points.", "At Cu, a coarser mesh of k-points changes the gradient by 9%.", "By Löwdin's projections, Cu's d orbitals hold 9.87 electrons, and dxy + dx²−y² − (dxz + dyz)/2 − dz² is −0.01, with z along the axis of Vzz. These counts move charge from anions to cations, so they compare only between sites with like neighbours, and to about 0.03 electron. A positive imbalance makes Vzz more positive, but uneven p orbitals, which aren't counted, often outweigh it.", "At Mg1, Mg2, Mg3, Mg4, Mg5, Mg6 and Mg7, a coarser mesh of k-points may change the gradient by up to a quarter, or by 0.04 × 10²¹ V/m² where it is small.", "The remaining notes are on the crystal's structure and ground state.", "Learned potentials relaxed some other structures of this formula and put them higher, and DFT didn't calculate them, so one may still be lower."]}, "run_times": {"this_property": ["r²SCAN single point with electric field gradients, 2 runs (16 atoms): 31 s (288 k-points) and 88 s (576 k-points) on 16 vCPUs (Intel Xeon).", "r²SCAN single point (16 atoms, 847 k-points): 99 s on 16 vCPUs (Intel Xeon).", "Together these used 58 vCPU-minutes."]}}